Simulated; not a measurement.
{"formula": "CoNiPd4", "space_group": "Cmmm", "property": "orbital make-up of the electronic states", "method": {"name": "r²SCAN, with Löwdin's projections of the states", "program": "our DFT code", "known_error": "In our tests on 61 crystals, our DFT code and VASP agreed within 0.05 eV on a centre and 1 point on a share nine times in ten, but another choice of orbitals often changes a share by 10 to 60% of itself, and typically moves a centre by 0.1 eV, or by 0.3 for an early metal's d and 0.7 for a metal's p."}, "notes": ["Our DFT code projects the states on free atoms' orbitals, made orthogonal by Löwdin's method, and our own script averages over energy, so counts and shares are approximate.", "A shell's centre is the mean energy of the middle 80% of its filled states, over all its element's atoms, and its marks are the means around their 10% and 90% points. Its count includes its share of the bonds, so a formally empty shell has one too.", "Energies are from the Fermi level, and states are counted down to −12 eV. A shell may have gaps between its marks, so its centre is a mean and needn't be a level. Weight in a distant band can pull a mark far out, and the centre too.", "Densities of states are of both spins, and are converged to about 5%, except beside narrow peaks and in dips. Those at the Fermi level are averaged over about 0.1 eV, so beside a steep edge they take in its tail.", "The rest of the states lies in shells that aren't named, such as most elements' outer s, or in no orbital, as between the atoms. Most metals' empty p shells aren't projected on, so their neighbours' counts and shares take in part of that weight.", "The remaining notes are on the crystal's structure and ground state.", "r²SCAN puts the magnetic metals Cr, Fe and Co too low in energy beside many of their compounds, so one that has been made can seem unstable, most of all where that element is among its competing phases.", "r²SCAN can give a metal moments that are too large, or that the real one lacks, and can choose the wrong order."], "structure": {"cell": {"a": 3.845, "b": 11.148, "c": 3.853}, "sites": [["Co", "2a", 0, 0, 0], ["Ni", "2c", 0.5, 0, 0.5], ["Pd", "4i", 0, 0.3433, 0], ["Pd", "4j", 0, 0.1581, 0.5]], "relaxed_in": "r²SCAN", "starting_structure": "a guess, made by putting other elements into another crystal's structure, and relaxing or resizing it with learned potentials"}, "values": {"filled_shells": {"Co 3d": {"electrons_per_atom": 7.6, "centre_eV": -2.68, "lower_mark_eV": -4.8, "upper_mark_eV": -0.5}, "Ni 3d": {"electrons_per_atom": 8.7, "centre_eV": -2.09, "lower_mark_eV": -4.1, "upper_mark_eV": -0.6}, "Pd 4d": {"electrons_per_atom": 9.3, "centre_eV": -2.87, "lower_mark_eV": -4.9, "upper_mark_eV": -0.9}}, "states_at_the_fermi_level_per_eV_per_atom": 0.8, "mean_states_per_eV_per_atom_in_ranges_from_the_fermi_level": {"−1.5 to 0 eV": 1.66, "−0.3 to 0 eV": 0.98, "0 to 0.3 eV": 0.64, "0 to 1.5 eV": 0.64}, "shares_at_the_fermi_level_percent": {"Pd 4d": 40, "Ni 3d": 31, "Co 3d": 18, "the rest": 11}, "states_at_the_fermi_level_per_eV_per_atom_of_its_element": {"Co 3d": 0.89, "Ni 3d": 1.48, "Pd 4d": 0.49}}, "ground_state": {"method": "r²SCAN", "program": "our DFT code", "energy_above_hull_meV_per_atom": 3, "magnetic_order": "ferromagnetic"}, "notes_on_the_results": {"notes": ["Within 1.5 eV of the Fermi level the density of states, per eV and atom and averaged over about 0.1 eV, is highest (2.34) at −1.20 eV. Within 1.5 eV of the Fermi level it is lowest (0.31) at the upper end of that range."]}, "run_times": {"this_property": ["Our DFT code, r²SCAN single point with density of states (6 atoms, 900 k-points, 5,508-point k-mesh for the density of states, spin-polarised): 68 s on 16 vCPUs (AMD EPYC)."]}}